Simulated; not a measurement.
{"material": "amorphous Hf₆₇Si₂₇Al₆ oxide", "nominal_atomic_percent": {"Al": 2.02, "Hf": 22.56, "O": 66.33, "Si": 9.09}, "how_its_cells_were_made": "The learned potential PET-MAD-S 1.6 cooled 6 melts of about 99 atoms (starting temperature 4100 to 4400 K) at 91 to 98 K/ps, with its pressure corrected to DFT's, to 45% of their starting temperature, and then to 300 K in a few ps. VASP, in r²SCAN+rVV10 without spin, then relaxed each glass's atoms and volume at 0 K. Springs kept the hot anions from pairing. So fast a quench leaves more disorder than a real glass has, and the composition may really crystallise or unmix.", "cell": "Number 2 of 6. One cell's values scatter about the glass's.", "atoms_in_the_cell": {"Al": 2, "Hf": 22, "O": 65, "Si": 9}, "structure": {"method": "A learned potential's quench, last relaxed in r²SCAN+rVV10 by our DFT code.", "cubic_cell_side_angstrom": 10.696, "positions_angstrom": {"Al": [[2.38, 10.36, 8.12], [0.11, 10.2, 6.01]], "Hf": [[1.37, 2.37, 7.77], [3.85, 0.63, 2.25], [6.91, 5.7, 5.04], [6.23, 8.79, 3.83], [6.6, 3.31, 7.35], [7.0, 6.27, 1.08], [1.55, 5.68, 7.59], [3.72, 3.32, 5.27], [1.91, 3.95, 2.34], [0.41, 7.15, 4.34], [7.28, 2.94, 0.1], [6.42, 9.84, 0.76], [8.6, 8.33, 6.65], [5.02, 6.36, 8.43], [5.48, 3.74, 2.64], [4.5, 0.39, 5.9], [10.16, 4.1, 9.91], [3.78, 7.92, 5.68], [0.19, 1.55, 0.79], [9.91, 4.24, 5.73], [4.73, 1.29, 9.72], [9.47, 5.08, 2.49]], "O": [[6.48, 10.47, 5.61], [9.43, 3.44, 3.74], [10.67, 8.67, 2.58], [8.44, 4.68, 0.77], [2.45, 9.83, 2.3], [9.63, 1.27, 2.33], [10.67, 4.12, 7.76], [8.1, 4.2, 8.87], [9.21, 5.9, 4.47], [4.17, 4.7, 9.22], [8.4, 9.36, 0.85], [0.76, 2.39, 9.66], [9.65, 6.06, 9.69], [3.17, 9.71, 6.69], [5.95, 2.85, 9.22], [5.23, 7.01, 4.6], [10.54, 8.44, 5.87], [3.06, 4.86, 1.03], [0.08, 2.32, 6.01], [4.35, 10.64, 0.4], [6.19, 7.91, 1.93], [6.9, 6.39, 9.61], [8.23, 9.16, 3.44], [8.01, 1.45, 4.49], [4.99, 2.32, 6.59], [0.62, 5.74, 5.83], [7.38, 7.73, 5.32], [8.86, 7.01, 1.88], [1.64, 3.03, 4.2], [5.3, 8.16, 7.4], [7.32, 2.63, 2.27], [5.89, 4.62, 0.86], [1.99, 1.97, 1.74], [2.24, 7.58, 4.55], [0.82, 0.2, 7.49], [5.8, 8.74, 9.87], [0.69, 5.6, 2.98], [7.7, 1.7, 7.09], [3.37, 6.47, 7.09], [4.71, 2.33, 1.37], [2.64, 9.37, 9.46], [7.06, 5.35, 3.01], [1.56, 4.92, 9.57], [3.65, 4.27, 3.42], [9.06, 10.38, 6.12], [1.42, 7.92, 0.59], [2.52, 3.89, 6.93], [6.71, 0.94, 10.63], [5.73, 10.42, 2.57], [1.17, 7.41, 8.54], [4.44, 9.52, 4.57], [2.55, 1.56, 5.98], [2.98, 1.29, 8.63], [5.68, 4.02, 4.76], [8.01, 4.2, 6.07], [0.5, 10.35, 0.57], [8.54, 6.5, 7.42], [0.13, 3.87, 1.22], [5.29, 0.03, 8.16], [0.76, 0.25, 4.57], [5.96, 5.32, 7.07], [7.6, 9.27, 8.05], [3.34, 6.87, 9.94], [4.22, 1.59, 4.13], [9.14, 2.36, 10.5]], "Si": [[8.59, 2.11, 3.17], [8.29, 5.85, 8.87], [3.03, 5.23, 10.21], [6.02, 9.27, 8.37], [9.02, 8.65, 2.15], [7.81, 0.68, 5.87], [1.19, 9.24, 1.52], [2.05, 7.94, 9.79], [1.22, 1.71, 4.99]]}}, "density": {"method": "The volume that VASP's r²SCAN+rVV10 gave after the learned potential's quench.", "known_error": "It was 4% from the measured density (root mean square) in 45 oxide glasses and dense films.", "g_per_cm3": 7.16}, "thermal_conductivity": {"method": "Calculated by the harmonic theory of Allen and Feldman, in r²SCAN+rVV10 without spin, by our plane-wave PAW DFT code. That relaxed the cell's atoms again at its volume, to 0.003 eV/Å, and found its force constants by perturbation theory, at 500 eV and Γ. They were interpolated to 4×4×4 wavevectors, with the long-ranged forces of the Born charges. A mode's diffusivity sums its couplings to the others by the heat flux, and we gave that sum's delta function a Gaussian's standard deviation of 1.3 meV, which is four spacings of the lower half of the modes. The modes have Bose–Einstein statistics, and the structure is frozen at every temperature. Anharmonicity, the long free paths of sound waves, any electrons' heat and a film's interfaces are left out.", "known_error": "It usually reads low, and it failed its check on films. For about 55 bulk oxide glasses at room temperature, it gave a median 0.8 of the measured value, and 0.65 to 1.1 for eight in ten. About a quarter of those were measured as diffusivities, which we multiplied by our own heat capacities. For 19 oxide and nitride films the median was 0.8 too, but that range was 0.5 to 1.6, and it predicted the changes between one laboratory's films no better than assuming none. In–Zn and In–Ga–Zn oxides read 0.45 to 0.75, and no oxide of Hf or Zr could be checked. Other temperatures are nearly unchecked, and the cold values can be much lower still, as Si₃N₄'s was at 100 K.", "at_300_k_w_per_m_k": 0.684, "along_x_y_and_z_at_300_k_w_per_m_k": [0.659, 0.699, 0.694], "by_temperature_w_per_m_k": {"100 K": 0.332, "150 K": 0.459, "200 K": 0.557, "250 K": 0.63, "300 K": 0.684, "400 K": 0.754, "500 K": 0.794, "600 K": 0.819}}, "dielectric_response": {"method": "Perturbation theory in r²SCAN+rVV10 by our DFT code, on a shifted 2×2×2 mesh, with the ions' part from the harmonic modes at Γ. One soft mode can dominate that part in a cell.", "known_error": "These weren't themselves checked against measurements. In 356 oxide cells both constants were a median 2% above those of a method in VASP, whose static constant erred by about 25% against measured oxides. That one was 1.6 to 1.8 times too high for five of nine films with much La or Zr, and only 0.4 to 0.6 of the four highest measured constants, those of Nb₂O₅, SrTa₂O₆, LaLuO₃ and a bismuth borate.", "electronic_dielectric_constant": 3.66, "static_dielectric_constant": 16.1, "mean_born_charges_e": {"Al": 2.86, "Hf": 4.86, "O": -2.21, "Si": 3.44}}, "run_times": ["r²SCAN+rVV10 relaxation, perturbation theory with a field and Allen–Feldman sums in our DFT code (98 atoms): 722 s on 16 vCPUs (AMD EPYC)."]}